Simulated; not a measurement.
{"series": "Ions by the loss of H from Mo(NtBu)ₙH2, in the gas", "what_changes": "the number of NtBu ligands, n", "about": "These values are gathered from the members' own records, and the series may have further members that aren't given here. A pair of members is compared in the methods that have both. The methods disagree on it if two put it in opposite orders, each by more than any stated margin, and it's otherwise too close to tell if one is within that margin. Signs are counted likewise. A percentage is null where the mean size is within the margin. Agreement between methods doesn't show that they're right.", "quantities": [{"quantity": "the threshold at 0 K of dissociative attachment, with the electron on what is lost, in eV", "methods_and_checks": ["A threshold is the least energy that an electron has to bring for the parts at rest, with no barrier or resonance calculated, and a negative one means that the step gives out energy. Single points in PySCF, in a triple-zeta basis with diffuse functions (quadruple zeta for CCSD(T)), on ωB97X-D3(BJ) structures, with a shared spin–orbit shift and, unless the value is vertical, zero-point energy. A member may never have been made. Each ion has the lowest form that any start reached. Other isomers weren't searched for, and may lie lower. Thresholds of attachment aren't checked against measurements."], "members": [{"member": "e⁻ + MoH2 → MoH + H⁻", "ωB97M-V": 1.68, "PBE0-D3(BJ)": 1.72, "r²SCAN-D4": 1.69, "B2GP-PLYP-D3(BJ)": 1.84, "CCSD(T)": 1.66}, {"member": "e⁻ + Mo(NtBu)H2 → Mo(NtBu)H + H⁻", "ωB97M-V": 2.08, "PBE0-D3(BJ)": 2.1, "r²SCAN-D4": 2.06, "B2GP-PLYP-D3(BJ)": 2.31, "CCSD(T)": 2.09}, {"member": "e⁻ + Mo(NtBu)2H2 → Mo(NtBu)2H + H⁻", "ωB97M-V": 2.29, "PBE0-D3(BJ)": 2.38, "r²SCAN-D4": 2.36, "B2GP-PLYP-D3(BJ)": 2.62}], "agreement": {"margin": 0.05, "all methods": {"on_each_member's_sign": {"agree": 3, "disagree": 0}, "on_each_pair's_order": {"agree": 3, "disagree": 0}}, "PBE0-D3(BJ) against ωB97M-V": {"on_each_member's_sign": {"agree": 3, "disagree": 0}, "on_each_pair's_order": {"agree": 3, "disagree": 0}, "mean_difference": 0.05, "mean_absolute_difference_as_percent_of_the_mean_size": 2.5, "mean_absolute_difference_in_changes_between_members_as_percent_of_their_mean_size": 11.5}, "r²SCAN-D4 against ωB97M-V": {"on_each_member's_sign": {"agree": 3, "disagree": 0}, "on_each_pair's_order": {"agree": 3, "disagree": 0}, "mean_difference": 0.02, "mean_absolute_difference_as_percent_of_the_mean_size": 1.7, "mean_absolute_difference_in_changes_between_members_as_percent_of_their_mean_size": 14.8}, "B2GP-PLYP-D3(BJ) against ωB97M-V": {"on_each_member's_sign": {"agree": 3, "disagree": 0}, "on_each_pair's_order": {"agree": 3, "disagree": 0}, "mean_difference": 0.24, "mean_absolute_difference_as_percent_of_the_mean_size": 11.9, "mean_absolute_difference_in_changes_between_members_as_percent_of_their_mean_size": 27.9}, "CCSD(T) against ωB97M-V": {"on_each_member's_sign": {"agree": 2, "disagree": 0}, "on_each_pair's_order": {"agree": 1, "disagree": 0}, "mean_difference": -0.005, "mean_absolute_difference_as_percent_of_the_mean_size": 0.8, "mean_absolute_difference_in_changes_between_members_as_percent_of_their_mean_size": 7.5}}}, {"quantity": "the threshold at 0 K of dissociative ionisation, in eV", "methods_and_checks": ["A threshold is the least energy that an electron has to bring for the parts at rest, with no barrier or resonance calculated, and a negative one means that the step gives out energy. Single points in PySCF, in a triple-zeta basis with diffuse functions (quadruple zeta for CCSD(T)), on ωB97X-D3(BJ) structures, with a shared spin–orbit shift and, unless the value is vertical, zero-point energy. A member may never have been made. Each ion has the lowest form that any start reached. Other isomers weren't searched for, and may lie lower. The check that follows covers only the members that are marked as within it. On 16 measured thresholds of dissociative ionisation (of halomethanes, three hydrides and three carbonyls), ωB97M-V is off by a mean of 0.25 eV (2.1%), which passes the limit of 3% that was set beforehand, as do its trends."], "members": [{"member": "e⁻ + MoH2 → MoH⁺ + H + 2 e⁻", "ωB97M-V": 9.92, "PBE0-D3(BJ)": 10.02, "r²SCAN-D4": 10.29, "B2GP-PLYP-D3(BJ)": 9.9, "CCSD(T)": 10.03}, {"member": "e⁻ + Mo(NtBu)H2 → Mo(NtBu)H⁺ + H + 2 e⁻", "note": "In the reference determinant of B2GP-PLYP-D3(BJ), Mo(NtBu)H⁺ is a mixture of spins (⟨S²⟩ is 2.32, against 2.00 for a pure triplet), which makes B2GP-PLYP-D3(BJ) less sure.", "ωB97M-V": 9.35, "PBE0-D3(BJ)": 9.16, "r²SCAN-D4": 9.2, "B2GP-PLYP-D3(BJ)": 9.25, "CCSD(T)": 9.27}, {"member": "e⁻ + Mo(NtBu)2H2 → Mo(NtBu)2H⁺ + H + 2 e⁻", "ωB97M-V": 9.68, "PBE0-D3(BJ)": 9.46, "r²SCAN-D4": 9.51, "B2GP-PLYP-D3(BJ)": 9.31}], "agreement": {"margin": 0.05, "all methods": {"on_each_member's_sign": {"agree": 3, "disagree": 0}, "on_each_pair's_order": {"agree": 3, "disagree": 0}}, "PBE0-D3(BJ) against ωB97M-V": {"on_each_member's_sign": {"agree": 3, "disagree": 0}, "on_each_pair's_order": {"agree": 3, "disagree": 0}, "mean_difference": -0.103, "mean_absolute_difference_as_percent_of_the_mean_size": 1.8, "mean_absolute_difference_in_changes_between_members_as_percent_of_their_mean_size": 56.1}, "r²SCAN-D4 against ωB97M-V": {"on_each_member's_sign": {"agree": 3, "disagree": 0}, "on_each_pair's_order": {"agree": 3, "disagree": 0}, "mean_difference": 0.0167, "mean_absolute_difference_as_percent_of_the_mean_size": 2.4, "mean_absolute_difference_in_changes_between_members_as_percent_of_their_mean_size": 94.7}, "B2GP-PLYP-D3(BJ) against ωB97M-V": {"on_each_member's_sign": {"agree": 3, "disagree": 0}, "on_each_pair's_order": {"agree": 3, "disagree": 0}, "mean_difference": -0.163, "mean_absolute_difference_as_percent_of_the_mean_size": 1.7, "mean_absolute_difference_in_changes_between_members_as_percent_of_their_mean_size": 61.4}, "CCSD(T) against ωB97M-V": {"on_each_member's_sign": {"agree": 2, "disagree": 0}, "on_each_pair's_order": {"agree": 1, "disagree": 0}, "mean_difference": 0.015, "mean_absolute_difference_as_percent_of_the_mean_size": 1.0, "mean_absolute_difference_in_changes_between_members_as_percent_of_their_mean_size": 33.3}}}, {"quantity": "the threshold at 0 K of dissociative attachment, with the electron on what remains, in eV", "methods_and_checks": ["A threshold is the least energy that an electron has to bring for the parts at rest, with no barrier or resonance calculated, and a negative one means that the step gives out energy. Single points in PySCF, in a triple-zeta basis with diffuse functions (quadruple zeta for CCSD(T)), on ωB97X-D3(BJ) structures, with a shared spin–orbit shift and, unless the value is vertical, zero-point energy. A member may never have been made. Each ion has the lowest form that any start reached. Other isomers weren't searched for, and may lie lower. Thresholds of attachment aren't checked against measurements."], "members": [{"member": "e⁻ + MoH2 → MoH⁻ + H", "note": "The methods disagree on the spin of MoH⁻: the septet is lower in PBE0-D3(BJ) and r²SCAN-D4, by up to 0.05 eV. The relaxed MoH⁻ is taken as the quintet in every method. In the reference determinant of CCSD(T), MoH⁻ is a mixture of spins (⟨S²⟩ is 6.57, against 6.00 for a pure quintet), which makes CCSD(T) and B2GP-PLYP-D3(BJ) less sure.", "ωB97M-V": 1.91, "PBE0-D3(BJ)": 1.95, "r²SCAN-D4": 2.01, "B2GP-PLYP-D3(BJ)": 1.93, "CCSD(T)": 1.81}, {"member": "e⁻ + Mo(NtBu)H2 → Mo(NtBu)H⁻ + H", "note": "The methods disagree on the spin of Mo(NtBu)H⁻: the quintet is lower in PBE0-D3(BJ) and r²SCAN-D4, by up to 0.15 eV. The relaxed Mo(NtBu)H⁻ is taken as the triplet in every method. In the reference determinant of B2GP-PLYP-D3(BJ), Mo(NtBu)H⁻ is a mixture of spins (⟨S²⟩ is 2.41, against 2.00 for a pure triplet), which makes B2GP-PLYP-D3(BJ) less sure.", "ωB97M-V": 1.94, "PBE0-D3(BJ)": 2.05, "r²SCAN-D4": 2.14, "B2GP-PLYP-D3(BJ)": 2.0, "CCSD(T)": 1.88}, {"member": "e⁻ + Mo(NtBu)2H2 → Mo(NtBu)2H⁻ + H", "note": "The singlet of Mo(NtBu)2H⁻ lies too close to its triplet to be sure of its spin.", "ωB97M-V": 1.65, "PBE0-D3(BJ)": 1.69, "r²SCAN-D4": 1.82, "B2GP-PLYP-D3(BJ)": 2.12}], "agreement": {"margin": 0.05, "all methods": {"on_each_member's_sign": {"agree": 3, "disagree": 0}, "on_each_pair's_order": {"agree": 0, "disagree": 2, "too_close_to_tell": 1}}, "PBE0-D3(BJ) against ωB97M-V": {"on_each_member's_sign": {"agree": 3, "disagree": 0}, "on_each_pair's_order": {"agree": 2, "disagree": 0, "too_close_to_tell": 1}, "mean_difference": 0.0633, "mean_absolute_difference_as_percent_of_the_mean_size": 3.5, "mean_absolute_difference_in_changes_between_members_as_percent_of_their_mean_size": 24.1}, "r²SCAN-D4 against ωB97M-V": {"on_each_member's_sign": {"agree": 3, "disagree": 0}, "on_each_pair's_order": {"agree": 2, "disagree": 0, "too_close_to_tell": 1}, "mean_difference": 0.157, "mean_absolute_difference_as_percent_of_the_mean_size": 8.5, "mean_absolute_difference_in_changes_between_members_as_percent_of_their_mean_size": 34.5}, "B2GP-PLYP-D3(BJ) against ωB97M-V": {"on_each_member's_sign": {"agree": 3, "disagree": 0}, "on_each_pair's_order": {"agree": 0, "disagree": 2, "too_close_to_tell": 1}, "mean_difference": 0.183, "mean_absolute_difference_as_percent_of_the_mean_size": 10.0, "mean_absolute_difference_in_changes_between_members_as_percent_of_their_mean_size": 155.2}, "CCSD(T) against ωB97M-V": {"on_each_member's_sign": {"agree": 2, "disagree": 0}, "on_each_pair's_order": {"agree": 0, "disagree": 0, "too_close_to_tell": 1}, "mean_difference": -0.08, "mean_absolute_difference_as_percent_of_the_mean_size": 4.2, "mean_absolute_difference_in_changes_between_members_as_percent_of_their_mean_size": null}}}]}